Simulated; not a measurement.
{"formula": "BaMoO4", "space_group": "I4_1/a", "property": "the electronic and static permittivities, Born charges and optical vibrations at Γ", "method": {"name": "the dielectric response, starting from the crystal as relaxed in r²SCAN", "program": "our DFT code", "run_in": "r²SCAN", "as_run": ["Our DFT code calculated the response to a field and the vibrations at Γ by perturbation theory in r²SCAN, for the relaxed crystal."], "by_quantity": ["birefringence: r²SCAN, of the electrons alone, at long wavelengths; in size", "refractive index: r²SCAN, of the electrons alone, at long wavelengths"], "in_general": "Perturbation theory gives the electronic permittivity and, except in most magnets, the Born charges. Where it can't take the ground state's functional, another stands in. Harmonic vibrations give the ions' part. Against measurements, r²SCAN's electronic permittivity was typically 5% off (HSE06's 2%), at worst 31% high or 66% low, and the top frequency 3%. Across 120 crystals, r²SCAN's static permittivity was typically 4% off below 20, and 21% above. Our DFT code gives the electrons' response and force constants. A repeat uses VASP. Our own scripts take slopes where runs give only forces or Berry phases, impose symmetry and sum rules, find the modes, and apply Gonze and Lee's formulas."}, "notes": ["Our DFT code calculated the response to a field and the vibrations at Γ by perturbation theory in r²SCAN, for the relaxed crystal."], "values": {"electronic_permittivity": 3.38, "static_permittivity": 9.4, "refractive_index": 1.837, "birefringence": 0.007, "lowest_optical_vibration_at_Γ_in_cm⁻¹": 77, "highest_vibration_at_Γ_without_the_longitudinal_shift_in_cm⁻¹": 907, "highest_vibration_at_Γ_with_the_longitudinal_shift_in_cm⁻¹": 912}, "structure": {"origin_choice": 2, "cell": {"a": 5.615, "c": 12.761}, "sites": [["Ba", "4a", 0, 0.25, 0.125], ["Mo", "4b", 0, 0.25, 0.625], ["O", "16f", 0.1209, 0.0177, 0.7025]], "relaxed_in": "r²SCAN", "starting_structure": "a measured one from the Crystallography Open Database"}, "notes_on_the_results": {"notes": ["Electronic permittivity ε∞, with the ions held: 3.38 in the plane of a and b and 3.36 along c, with a mean of 3.38. Well below the gap and above the vibrations, the mean gives a refractive index of 1.837, and the birefringence is 0.007, with the lower index for a field along c.", "Born charges in e, as means over directions: Ba +3.04, Mo +4.05, O −1.77 (principal values −3.33, −1.14 and −0.86).", "Static permittivity, with the ions free and the cell held: 10.2 in the plane of a and b and 7.97 along c, with a mean of 9.43. Of the 6.05 that the ions add to the mean, 2.62 comes from the vibration at 99 cm⁻¹ (kinetic energy 65% O and 27% Ba), 1.12 from that at 143 cm⁻¹ (53% O, 27% Ba and 20% Mo) and 1.03 from that at 126 cm⁻¹ (53% Ba, 32% Mo and 15% O). The polar vibrations' mean frequency, weighted by what each adds and taken over inverse squares, is 124 cm⁻¹.", "Optical vibrations at Γ, without the longitudinal shift, run from 77 to 907 cm⁻¹, and number 33. The lowest one's kinetic energy is 53% Mo, 25% Ba and 22% O, and the highest one's 100% O. With the field that a long polar wave brings, the highest frequency in any direction is 912 cm⁻¹, and that vibration's kinetic energy is 79% O and 21% Mo."]}, "run_times": {"this_calculation": ["Our DFT code, r²SCAN DFPT Γ-point phonons, permittivity and Born charges with their ground state (12 atoms, 4×4×4 k-mesh): 2.4 min on 16 vCPUs (Intel Xeon)."]}}